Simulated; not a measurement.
{"formula": "Bi12GeO20", "space_group": "I23", "property": "the electronic and static permittivities, Born charges and optical vibrations at Γ", "method": {"name": "the dielectric response, starting from the crystal as relaxed in HSE06+D3", "program": "our DFT code", "run_in": "HSE06+D3", "as_run": ["Our DFT code calculated the response to a field and the vibrations at Γ by perturbation theory in HSE06+D3, for the relaxed crystal. The force constants come from a coarser k-mesh than usual, and are corrected by the change that r²SCAN shows between the two."], "by_quantity": ["birefringence: HSE06+D3, of the electrons alone, at long wavelengths; in size", "refractive index: HSE06+D3, of the electrons alone, at long wavelengths"], "in_general": "Perturbation theory gives the electronic permittivity and, except in most magnets, the Born charges. Where it can't take the ground state's functional, another stands in. Harmonic vibrations give the ions' part. Against measurements, r²SCAN's electronic permittivity was typically 5% off (HSE06's 2%), at worst 31% high or 66% low, and the top frequency 3%. Across 120 crystals, r²SCAN's static permittivity was typically 4% off below 20, and 21% above. Our DFT code gives the electrons' response and force constants. A repeat uses VASP. Our own scripts take slopes where runs give only forces or Berry phases, impose symmetry and sum rules, find the modes, and apply Gonze and Lee's formulas."}, "notes": ["Our DFT code calculated the response to a field and the vibrations at Γ by perturbation theory in HSE06+D3, for the relaxed crystal. The force constants come from a coarser k-mesh than usual, and are corrected by the change that r²SCAN shows between the two."], "structure": {"cell": {"a": 10.036}, "sites": [["Bi", "24f", 0.0155, 0.1743, 0.6805], ["Ge", "2a", 0, 0, 0], ["O", "8c", 0.1012, 0.1012, 0.1012], ["O", "8c", 0.3063, 0.3063, 0.3063], ["O", "24f", 0.0136, 0.3654, 0.2493]], "relaxed_in": "HSE06+D3", "starting_structure": "a measured one from the Crystallography Open Database"}, "values": {"electronic_permittivity": 5.44, "static_permittivity": 32.0, "refractive_index": 2.333, "birefringence": 0, "lowest_optical_vibration_at_Γ_in_cm⁻¹": 50, "highest_vibration_at_Γ_without_the_longitudinal_shift_in_cm⁻¹": 739, "highest_vibration_at_Γ_with_the_longitudinal_shift_in_cm⁻¹": 739}, "notes_on_the_results": {"notes": ["Electronic permittivity ε∞, with the ions held: 5.44. Well below the gap and above the vibrations, the mean gives a refractive index of 2.333.", "Born charges in e, as means over directions: Bi +4.34 (principal values +3.47, +4.49 and +5.06), Ge +3.32, O1 −2.66, O2 −2.86 (principal values −3.65, −3.65 and −1.28), O3 −2.78 (principal values −4.06, −2.58 and −1.70).", "Static permittivity, with the ions free and the cell held: 32.0. Of the 26.6 that the ions add to the mean, 7.13 comes from the vibration at 110 cm⁻¹ (kinetic energy 69% Bi and 25% O), 5.26 from that at 129 cm⁻¹ (35% O, 33% Bi and 32% Ge) and 3.40 from that at 242 cm⁻¹ (92% O). The lowest vibration that adds 0.1 or more is at 50 cm⁻¹ (96% Bi), and adds 2.45. The polar vibrations' mean frequency, weighted by what each adds and taken over inverse squares, is 100 cm⁻¹.", "Optical vibrations at Γ, without the longitudinal shift, run from 50 to 739 cm⁻¹, and number 96. The lowest one's kinetic energy is 96% Bi, and the highest one's 100% O. With the field that a long polar wave brings, the polar vibrations reach 716 cm⁻¹ at most, so the highest frequency is still the 739 of one that isn't polar."]}, "run_times": {"this_calculation": ["Our DFT code, HSE06+D3 DFPT Γ-point phonons with their ground state (33 atoms, 2×2×2 k-mesh): 38 min on 32 vCPUs (AMD EPYC).", "Our DFT code, r²SCAN DFPT Γ-point phonons with their ground state, 2 runs (33 atoms): 3.9 min (2×2×2 k-mesh) and 12 min (3×3×3 k-mesh) on 16 vCPUs.", "Our DFT code, HSE06 single point (33 atoms, 2×2×2 k-mesh): 2.6 min on 16 vCPUs (Intel Xeon).", "Our DFT code, HSE06 DFPT permittivity and Born charges with their ground state, 2 runs (33 atoms): 4.5 min (2×2×2 k-mesh) and 11 min (3×3×3 k-mesh) on 32 vCPUs (Intel Xeon).", "Our DFT code, r²SCAN DFPT permittivity and Born charges with their ground state, 2 runs (33 atoms): 2.2 min (2×2×2 k-mesh) and 2.6 min (3×3×3 k-mesh, 4×4×4 k-mesh for the field's response in a reduced basis) on 16 vCPUs.", "Together these used 35 vCPU-hours."]}}